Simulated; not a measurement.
{"step": "CH2CC* → CHCC* + H*", "face": "Ni(111)", "about": "Part of a network of reactions for the thermal atomic layer deposition of Ni on itself. The slab was cut from the crystal at rev-vdW-DF2's lattice (a = 3.497 Å), and is 6.1 Å thick, with its lowest 50% of atoms held. It's a magnet in rev-vdW-DF2, with up to 0.7 μB on an atom, and the learned potentials that proposed its structures take no spin. In rev-vdW-DF2's tests of this slab with Cl, CO and an adatom, a finer k-mesh than the energies' moved an energy of adsorption by up to 0.01 eV (0.8%), a wider cell (where the site was the same) by 0.007 eV (0.4%), and more held layers by 0.01 eV (0.6%), where the percentages are of those energies' mean size. r²SCAN+rVV10 makes the clean slab a stronger magnet than rev-vdW-DF2 does (0.81 μB an atom against 0.65), and can stand apart on it: counted from CH₄ and H₂, it puts a C atom 0.48 eV higher, against at most 0.13 on the pure metals without spin.", "method": "Plane-wave PAW DFT in our DFT code. rev-vdW-DF2 made the structures and vibrations, from starts that learned potentials proposed, and r²SCAN+rVV10, optB88-vdW and RPBE are single points on those structures. optB88-vdW is close kin to rev-vdW-DF2, so their agreement shows little, and RPBE has no dispersion, so it binds large fragments too weakly. A star marks what is adsorbed. Each fragment is alone in its cell on a clean face, where a film that grows is crowded and rough. Energies are electronic, with no zero-point energy unless they say so. The slab is Ni64, with its lowest 32 atoms held, in a cell of 0.85 nm² by 22.5 Å, with a dipole correction. Its k-mesh is 2×2 shifted for structures and 3×3 shifted for energies, which are extrapolated from a Gaussian smearing of 0.2 eV. Each energy had a search for lower electronic states. rev-vdW-DF2's also tested for a magnet, and the other methods have spin only where it found one. Wavenumbers are with the slab held still, so by the reduced mass the stretch of a bond to one of its atoms is too low, by up to about half where that atom is much the lighter. Reactants and products are each at their lowest found, and apart, from runs that aren't among those timed here. Atoms count as bonded within 1.22 times the sum of their covalent radii plus 0.1 Å, and hollows of different stacking aren't told apart.", "search": "The learned potential PET-MAD began 18 scans and 40 guesses with the bonds half made, and refined the lowest, which it also tried at 24 other places. Another learned potential climbed from 32 copies of the lowest tops. DFT tried 2 of the lowest paths, and a lower one may exist. Moves between sites and conformers are taken to be faster than the step. One calculator jumped between all these structures, which is the likely cause of any warning on its trajectory's energy.", "known_errors": ["Against 15 barriers of small molecules on Ru, Rh, Ir and NiAl, derived from measurements (three are those of functionals that match molecular beams, one of them RPBE), the mean absolute error was 0.41 eV (46% of the mean size) in rev-vdW-DF2, 0.50 (55%) in r²SCAN+rVV10, 0.35 (39%) in optB88-vdW and 0.16 (18%) in RPBE. On average rev-vdW-DF2 put the 7 from the gas 0.56 eV (77%) too low, the 5 splittings on the surface 0.29 eV (31%) too low and the 3 recombinations 0.28 eV (22%) too high. In rev-vdW-DF2, 29 differences between them of over 0.2 eV (0.87 on average) were 58% off, and 86% had the right sign. So rev-vdW-DF2 missed our pass mark (0.2 eV and 25%, with differences under 50% off and 85% right in sign). RPBE met it. Trends between faces are barely tested. No measured case had a halogen, a precursor or a large ligand, or was on Mo or a silicide.", "A random 162 steps were searched again on PET-MAD alone, about three times as hard and from another seed. In rev-vdW-DF2 its top was over 0.1 eV lower (about 14% of a typical barrier) in 24, and that much higher in 11. Only 10 of the lower ones were converged saddles that lead to the products, and those were at most 0.5 eV lower.", "As a test of the program alone, VASP made r²SCAN+rVV10 single points on the same structures for 1099 steps of smaller fragments without spin. Its barriers differed from our DFT code's by a mean 0.004 eV (0.6% of their mean size), and by at most 0.03."], "outcome": "The top is a saddle that was converged on DFT's forces, with a negative curvature along its mode. DFT relaxations from its two sides gave the structures before and after it. Those could stop at 0.05 eV/Å, so either may be a shelf and no true minimum.", "top_above_the_reactants_eV": {"rev-vdW-DF2": 0.93, "r²SCAN+rVV10": 0.97, "optB88-vdW": 1.01, "RPBE": 1.07, "range": "0.14 eV, 14% of their mean size (0.08 eV without RPBE)"}, "reaction_energy_eV": {"rev-vdW-DF2": 0.17, "r²SCAN+rVV10": 0.24, "optB88-vdW": 0.22, "RPBE": 0.32, "range": "0.15 eV, 63% of their mean size (0.07 eV without RPBE)", "signs": "agree"}, "rates": {"about": "By transition-state theory, at kT/h over the highest in free energy of the top and the two sides, with no tunnelling, diffusion or count of equivalent paths. Where two fragments meet, a constant is per site, and is to be multiplied by both coverages. The adsorbate's atoms vibrate harmonically on a rigid slab, with imaginary modes and those under 50 cm⁻¹ raised to that, which understates the entropy of what is loosely bound.", "°C": [200, 300, 400], "forward": {"rev-vdW-DF2_zero_point_change_to_the_top_eV": -0.15, "rev-vdW-DF2_prefactor_over_the_top_at_300_°C_per_s": "4.9e+12", "log10_rate_constant_per_s": {"rev-vdW-DF2": [4.3, 5.8, 6.9], "r²SCAN+rVV10": [3.9, 5.5, 6.6], "optB88-vdW": [3.5, 5.1, 6.3], "RPBE": [2.8, 4.6, 5.8], "range": [1.5, 1.2, 1.1], "range_without_RPBE": [0.8, 0.7, 0.6]}}, "backward": {"rev-vdW-DF2_zero_point_change_to_the_top_eV": -0.02, "rev-vdW-DF2_prefactor_over_the_top_at_300_°C_per_s": "1.2e+13", "log10_rate_constant_per_s": {"rev-vdW-DF2": [5.1, 6.6, 7.6], "r²SCAN+rVV10": [5.5, 6.9, 7.8], "optB88-vdW": [4.9, 6.4, 7.4], "RPBE": [5.2, 6.7, 7.7], "range": [0.6, 0.5, 0.4], "range_without_RPBE": [0.6, 0.5, 0.4]}}}, "in_rev-vdW-DF2": {"apart": {"CH2CC*": "C to 3 Ni (×2); C to 1 Ni", "CHCC*": "C to 3 Ni; C to 2 Ni (×2)", "H*": "H to 3 Ni"}, "along_the_path": {"before": {"eV_against_the_top_on_the_structures_mesh": -0.89, "parting_C3–H4_Å": 1.09, "bonded": "C to 3 Ni (×2); C to 1 Ni"}, "top": {"eV_against_the_top_on_the_structures_mesh": 0.0, "parting_C3–H4_Å": 1.66, "bonded": "C to 3 Ni; C to 2 Ni (×2); H to 1 Ni"}, "after": {"eV_against_the_top_on_the_structures_mesh": -0.7, "parting_C3–H4_Å": 2.82, "bonded": "C to 3 Ni; C to 2 Ni (×2); H to 3 Ni"}}, "at_the_top": {"bonds_to_the_slab_Å": {"C1–Ni(s)": [1.89, 1.9, 1.95], "C2–Ni(s)": [1.97, 2.09], "C3–Ni(s)": [1.96, 2.0], "H4–Ni(s)": [1.5]}, "own_bonds_Å": {"C1–C2": 1.35, "C2–C3": 1.39, "C3–H5": 1.09}, "bader_charge_e": -0.8, "bader_charges_e": {"C1": -0.33, "C2": -0.37, "C3": -0.17, "H4": -0.03, "H5": 0.09}, "work_function_eV": {"clean": 5.33, "with_it": 5.0}, "d_band_centre_of_the_bonded_atoms_when_clean_eV": -1.46, "moment_of_the_cell_μB": {"clean": 41.45, "with_it": 39.74}, "largest_move_of_a_slab_atom_Å": 0.23, "wavenumbers_cm-1": "899i 202 253 294 390 406 456 489 528 793 948 1068 1546 1799 3046", "structure_Å": "C1 0.00 0.00 1.25; C2 0.54 -1.21 1.50; C3 1.20 -2.43 1.66; H4 2.84 -2.24 1.57; H5 1.15 -3.03 2.57; Ni(s) -1.36 -0.52 0.05; Ni(s) 1.32 -0.42 -0.13; Ni(s) -0.05 1.59 0.22; Ni(s) -0.04 -2.66 0.11; Ni(s) 2.45 -2.66 0.17"}}, "run_times": ["a search for a fragment's poses with the learned potential PET-MAD (69 atoms): 348 s on 16 vCPUs (AMD EPYC).", "a search for a step's saddles with the learned potential PET-MAD (69 atoms): 557 s on 16 vCPUs (Intel Xeon).", "rev-vdW-DF2 search for a saddle and its ends in our DFT code, with the learned potential PET-MAD choosing the steps (69 atoms): 1,164 s on 16 vCPUs (AMD EPYC).", "rev-vdW-DF2 relaxation of a slab in our DFT code (64 atoms): 78 s on 16 vCPUs (AMD EPYC).", "rev-vdW-DF2 single point on a slab in our DFT code, with a search for lower electronic states, 3 runs (64 to 69 atoms): 130 to 168 s each on 16 vCPUs (AMD EPYC, Intel Xeon).", "r²SCAN+rVV10 single point on a slab in our DFT code, with a search for lower electronic states, 2 runs (64 to 69 atoms): 418 to 550 s each on 16 vCPUs (AMD EPYC, Intel Xeon).", "optB88-vdW single point on a slab in our DFT code, with a search for lower electronic states, 2 runs (64 to 69 atoms): 158 to 210 s each on 16 vCPUs (AMD EPYC).", "RPBE single point on a slab in our DFT code, with a search for lower electronic states, 2 runs (64 to 69 atoms): 140 to 316 s each on 16 vCPUs (AMD EPYC, Intel Xeon).", "searches for saddles and their ends with a learned potential, and not DFT (69 atoms): 15 s on one shared H100.", "rev-vdW-DF2 force constants of an adsorbate by finite differences in our DFT code (69 atoms): 1,716 s on 16 vCPUs (Intel Xeon)."]}